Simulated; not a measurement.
{"formula": "Cu3NbSe4", "space_group": "P-43m", "property": "relaxed structure and ground state", "method": {"name": "HSEsol", "program": "dft", "in_general": "The crystal is relaxed with density functional theory in a plane-wave PAW code, using HSEsol, a hybrid of PBEsol with a quarter of exact exchange at short range, with spin. DFT starts from a learned potential's guess (PET-MAD or PET-OMat) where that lies near the starting structure, and from the starting structure too where the guess goes far. A few collinear magnetic orders are tried wherever a moment survives, and the relaxation keeps the starting symmetry unless such an order lowers it. All this is at 0 K, for perfectly ordered crystals, without zero-point energy, spin–orbit coupling, a Hubbard U or long-range dispersion forces. Here r²SCAN relaxes each crystal first and searches its magnetic orders. HSEsol then relaxes it again on a coarser k-mesh, and its energy is corrected to the usual mesh by the change that r²SCAN shows between the two. In HSE06, where we tested it, that leaves an error of about 2 meV per atom in an insulator, and up to 20 in a metal. Where both functionals give a crystal no moments and a gap of over 0.15 eV, and r²SCAN shows that the coarser mesh displaces its structure, that is corrected in the same way.", "caveats": ["HSEsol keeps HSE06's screening length, which HSE06's authors chose partly by its agreement with 13 solids' measured band gaps, and this crystal may have been among them."]}, "structure": {"cell": {"a": 5.64}, "sites": [["Cu", "3c", 0, 0.5, 0.5], ["Nb", "1b", 0.5, 0.5, 0.5], ["Se", "4e", 0.2523, 0.2523, 0.2523]], "relaxed_in": "HSEsol", "starting_structure": "a calculated one from the Materials Project", "before_relaxation": {"space_group": "P-43m", "cell": {"a": 5.665}, "sites": [["Cu", "3c", 0, 0.5, 0.5], ["Nb", "1b", 0.5, 0.5, 0.5], ["Se", "4e", 0.2499, 0.2499, 0.2499]]}}, "values": {"volume_Å3_per_atom": 22.43, "density_g_per_cm3": 5.55, "formation_energy_eV_per_atom": -0.651, "band_gap_eV": 2.21, "least_direct_gap_eV": 2.77, "magnetic_order": "none"}, "notes_on_the_results": {"notes": ["Relaxed Cu₃NbSe₄: space group P-43m, 8 atoms in the primitive cell, 22.43 Å³ per atom, 5.55 g/cm³", "Neighbours: Cu has 4 Se at 2.43 Å and 2 Nb at 2.82 Å [CuSe₄ tetrahedron]. Nb has 4 Se at 2.42 Å and 6 Cu at 2.82 Å [NbSe₄ tetrahedron]. Se has 1 Nb at 2.42 Å and 3 Cu at 2.43 Å. The shortest Cu–Cu distance is 3.99 Å.", "Formation energy: −0.651 eV per atom, from fcc Cu (space group Fm-3m), bcc Nb (space group Im-3m) and trigonal Se (space group P3_121).", "Magnetism: no moments.", "r²SCAN had relaxed the crystal to 22.70 Å³ per atom.", "Band gap (HSEsol): 2.21 eV, indirect, from R to X. The least direct gap is 2.77 eV, at a point near k = (0.5, 0.5, 0.23). On this structure r²SCAN's gap is 1.58 eV, and its least direct gap is 2.05 eV. Here k is in the reciprocal axes of the conventional cell."]}, "run_times": {"this_calculation": ["r²SCAN single point, 4 runs (8 atoms): from 6 s (32 k-points) to 18 s (54 k-points, spin-polarised) on 4 vCPUs, summing to 41 s.", "r²SCAN relaxation (8 atoms, 54 k-points, 4 steps): 12 s on 4 vCPUs (Intel Xeon Platinum 8259CL).", "HSEsol relaxation (8 atoms, 32 k-points, 4 steps): 85 s on 16 vCPUs (AMD EPYC).", "r²SCAN single point with band energies, 3 runs (8 atoms, 54 k-points): from 6 s (bands at 7 k-points) to 11 s (bands at 36 k-points) on 4 vCPUs (AMD EPYC), summing to 27 s.", "HSEsol single point with band energies (8 atoms, 54 k-points, bands at 4 k-points): 42 s on 16 vCPUs (AMD EPYC).", "Together these used 39 vCPU-minutes."]}}